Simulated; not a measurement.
{"formula": "UOS", "space_group": "P4/nmm", "property": "Bader charges", "method": {"name": "r²SCAN, with Bader's analysis of the density", "program": "our DFT code", "known_error": "In our tests on over 100 crystals, our DFT code's and VASP's mean charges of an element differed by 0.01 e in the median, and by about 0.3 e at most, in perchlorates, where our DFT code's match a calculation with all the electrons."}, "notes": ["A Bader charge is not an oxidation state: in a salt it's usually smaller, and in an alloy it also counts how the atoms share the space.", "Our own script averages the atoms' charges, and gives any maximum of the density on a bond between two like atoms of a non-metal or metalloid to those atoms.", "Electrons between the atoms, as in an electride, count as an atom's unless the density has a maximum there.", "The values leave out spin–orbit coupling.", "The remaining notes are on the crystal's structure and ground state.", "A partly filled 5f shell has several states in r²SCAN, and a calculation can end in one that is up to 0.1 eV per atom above the lowest, with another gap and another ranking of the magnetic orders.", "The ground state's moments on uranium are the spins alone, without the orbital moments that spin–orbit coupling brings. The real moments on uranium, and their order, may be quite different, or they may vanish.", "r²SCAN puts the filled 5f levels of uranium too high and the empty ones too low, which can close a gap, and then makes its magnetic order unreliable.", "Without a U, r²SCAN can turn an insulating oxide or halide with moments into a metal.", "r²SCAN can give a metal moments that are too large, or that the real one lacks, and can choose the wrong order."], "caution": "The crystal's structure or ground state is in some doubt; see the notes after the results.", "values": {"mean_charges_e": {"U": 2.4, "O": -1.27, "S": -1.13}, "mean_basin_volumes_Å3": {"U": 16.8, "O": 10.6, "S": 22.5}}, "structure": {"origin_choice": 2, "cell": {"a": 3.842, "c": 6.761}, "sites": [["U", "2c", 0.25, 0.25, 0.1996], ["O", "2a", 0.75, 0.25, 0], ["S", "2c", 0.25, 0.25, 0.6381]], "relaxed_in": "r²SCAN", "starting_structure": "a measured one from the Crystallography Open Database"}, "ground_state": {"method": "r²SCAN", "program": "our DFT code", "energy_above_hull_meV_per_atom": 0, "magnetic_order": "ferromagnetic", "kind_of_order_is_decided_in_this_method": false}, "notes_on_the_results": {"notes": ["The remaining notes are on the crystal's structure and ground state.", "The magnetic order is undecided, since the lowest states are too close to rank with confidence.", "The gap depends on the order: in r²SCAN and on the same k-points, another state, with opposed spins and no net moment, has a gap of 0.27 eV. Relaxing the crystal in its magnetic order failed or led to another order, so its structure is not its own minimum.", "Spin–orbit coupling takes the ground state's density of states at the Fermi level from 0.03 to 0.49 per eV per atom."]}, "run_times": {"this_property": ["Our DFT code, r²SCAN single point with Bader charges, with its SCF unconverged (24 atoms, 280 k-points, spin-polarised): 14 min on 16 vCPUs (AMD EPYC).", "Our DFT code, r²SCAN single point with Bader charges (24 atoms, 280 k-points, spin-polarised): 72 min on 32 vCPUs (Intel Xeon).", "Together these used 42 vCPU-hours."]}}